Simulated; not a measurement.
{"formula": "Cs2Pb(SeO3)2", "space_group": "R-3m", "property": "band gap", "method": {"name": "HSE06, without phonons or spin–orbit coupling, but for the values that name the coupling", "program": "dft", "known_error": "In our tests on 56 compounds of Tl, Pb or Bi, HSE06 without spin–orbit coupling missed the measured gap by 0.5 eV on average, and was usually too wide."}, "notes": ["HSE06's band edges were sought on its k-mesh, at points where the ground state's bands lie at or near their edges, and where its own levels pointed to a narrower gap. So a place that symmetry doesn't fix is usually taken from those bands, and is only rough.", "The change that spin–orbit coupling makes to the gap is from HSE06 made self-consistent with it.", "In our tests on 16 gaps under 4 eV, HSE06 with the coupling was 0.2 eV narrower than measured on average, and it can be 1 eV narrower in an ionic crystal.", "Coordinates of k are in the reciprocal axes of the conventional cell."], "structure": {"cell": {"a": 6.082, "c": 21.251}, "sites": [["Cs", "6c", 0, 0, 0.1995], ["Pb", "3a", 0, 0, 0], ["Se", "6c", 0, 0, 0.3781], ["O", "18h", 0.1468, 0.8532, 0.5885]], "relaxed_in": "r²SCAN", "starting_structure": "a calculated one, made by putting other elements into a structure from the Materials Project or the Crystallography Open Database and relaxing it with the learned potential PET-OMat"}, "values": {"band_gap_eV": 4.29, "gap_type": "indirect", "valence_top_at": "near k = (0.3, 0.37, 0.76)", "conduction_bottom_at": "zone-boundary point k = (0, 0, 1.5)", "least_direct_gap_eV": 4.68, "least_direct_gap_at": "zone-boundary point k = (0, 0, 1.5)", "band_gap_with_spin_orbit_eV": 3.95, "least_direct_gap_with_spin_orbit_eV": 4.36}, "ground_state": {"method": "r²SCAN", "program": "dft", "energy_above_hull_meV_per_atom": 0, "band_gap_eV": 3.54, "band_gap_with_spin_orbit_eV": 3.21, "magnetic_order": "none"}, "run_times": {"this_property": ["HSE06 single point with band energies, 2 runs (11 atoms, 25 k-points): 8 s (bands at 3 k-points) and 10 s (bands at 4 k-points) on 16 vCPUs (AMD EPYC).", "HSE06+SOC single point with band energies (11 atoms, 25 k-points, bands at 3 k-points): 80 s on 16 vCPUs (AMD EPYC).", "Together these used 26 vCPU-minutes."]}}